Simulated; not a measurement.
{"formula": "Tc3Ru", "space_group": "P6_3/mmc", "property": "orbital make-up of the electronic states", "method": {"name": "r²SCAN, with Löwdin's projections of the states", "program": "our DFT code", "known_error": "In our tests on 61 crystals, our DFT code and VASP agreed within 0.05 eV on a centre and 1 point on a share nine times in ten, but another choice of orbitals often changes a share by 10 to 60% of itself, and typically moves a centre by 0.1 eV, or by 0.3 for an early metal's d and 0.7 for a metal's p."}, "notes": ["Our DFT code projects the states on free atoms' orbitals, made orthogonal by Löwdin's method, and our own script averages over energy, so counts and shares are approximate.", "A shell's centre is the mean energy of the middle 80% of its filled states, over all its element's atoms, and its marks are the means around their 10% and 90% points. Its count includes its share of the bonds, so a formally empty shell has one too.", "Energies are from the Fermi level, and states are counted down to −12 eV. A shell may have gaps between its marks, so its centre is a mean and needn't be a level. Weight in a distant band can pull a mark far out, and the centre too.", "Densities of states are of both spins, and are converged to about 5%, except beside narrow peaks and in dips. Those at the Fermi level are averaged over about 0.1 eV, so beside a steep edge they take in its tail.", "The rest of the states lies in shells that aren't named, such as most elements' outer s, or in no orbital, as between the atoms. Most metals' empty p shells aren't projected on, so their neighbours' counts and shares take in part of that weight."], "structure": {"cell": {"a": 5.467, "c": 4.33}, "sites": [["Tc", "6h", 0.8353, 0.6706, 0.25], ["Ru", "2c", "1/3", "2/3", 0.25]], "relaxed_in": "r²SCAN", "starting_structure": "a calculated one from the Materials Project"}, "values": {"filled_shells": {"Tc 4d": {"electrons_per_atom": 6.0, "centre_eV": -2.74, "lower_mark_eV": -5.2, "upper_mark_eV": -0.6}, "Ru 4d": {"electrons_per_atom": 7.2, "centre_eV": -2.9, "lower_mark_eV": -5.2, "upper_mark_eV": -0.7}}, "states_at_the_fermi_level_per_eV_per_atom": 0.89, "mean_states_per_eV_per_atom_in_ranges_from_the_fermi_level": {"−1.5 to 0 eV": 1.27, "−0.3 to 0 eV": 0.94, "0 to 0.3 eV": 0.89, "0 to 1.5 eV": 0.72}, "shares_at_the_fermi_level_percent": {"Tc 4d": 67, "Ru 4d": 23, "the rest": 11}, "states_at_the_fermi_level_per_eV_per_atom_of_its_element": {"Tc 4d": 0.79, "Ru 4d": 0.81}}, "ground_state": {"method": "r²SCAN", "program": "our DFT code", "energy_above_hull_meV_per_atom": 0, "magnetic_order": "none"}, "notes_on_the_results": {"notes": ["Within 1.5 eV of the Fermi level the density of states, per eV and atom and averaged over about 0.1 eV, is highest (1.54) at −1.40 eV. It stays above half of that from −2.58 to +0.38 eV, which reaches beyond those 1.5 eV. Within 1.5 eV of the Fermi level it is lowest (0.54) at +0.65 eV."]}, "run_times": {"this_property": ["Our DFT code, r²SCAN single point with density of states (8 atoms, 8×8×8 k-mesh, 2,940-point k-mesh for the density of states): 20 s on 4 vCPUs (AMD EPYC)."]}}